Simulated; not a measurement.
{"formula": "Cu2ZrTeSeS", "space_group": "C2/m", "property": "refractive index and optical absorption", "method": {"name": "r²SCAN by independent particles, moved to HSE06's gap, without excitons, local fields, phonons or spin–orbit coupling", "program": "dft", "known_error": "In our tests on 54 crystals with direct gaps over 1.2 eV, it missed the refractive index measured below the gap by 3% on average, while Abbe numbers were about a quarter too high, and absorption near the edge was often only half the measured."}, "notes": ["If p, d or f levels of Te form a band edge, spin–orbit coupling mixes them, which can shrink the spread between polarisations.", "The onsets share the error of HSE06's gap. In our tests on nine compounds of Cu with an early transition metal, HSE06 was usually too wide, by 0.3 eV on average, and in two such oxides of Ag it was within 0.25.", "Coordinates of k are in the reciprocal axes of the conventional cell.", "The remaining notes are on the crystal's structure and ground state.", "r²SCAN puts Cu's and Ag's filled d levels too high, so such a compound's gap is typically 0.6 to 1.1 eV too narrow, and can close."], "caution": "Some of these results are doubtful; see the notes after them.", "values": {"refractive_index_at_long_wavelengths": 3.33, "electronic_permittivity": 11.1, "refractive_index_at_589_nm": 3.47, "refractive_index_at_589_nm_by_polarisation": {"along b": 3.12, "at 25° from a": 3.34, "at 12° from c": 3.92}, "birefringence_at_long_wavelengths": 0.661, "birefringence_at_589_nm": 0.8, "abbe_number": null, "onset_of_direct_absorption_at_1_per_μm_eV": 0.84, "onset_above_band_gap_eV": 0.28, "onset_of_direct_absorption_at_10_per_μm_eV": 1.73, "direct_absorption_at_589_nm_per_μm": 15, "efficiency_of_an_ideal_solar_cell_0.5_μm_thick_by_direct_absorption_percent": 13.8}, "structure": {"cell": {"a": 19.97, "b": 3.934, "c": 7.288, "beta": 103.36}, "sites": [["Cu", "4i", 0.0506, 0, 0.155], ["Cu", "4i", 0.2888, 0, 0.5803], ["Zr", "4i", 0.3604, 0, 0.9678], ["Te", "4i", 0.252, 0, 0.2197], ["Se", "4i", 0.0719, 0, 0.8276], ["S", "4i", 0.4068, 0, 0.6901]], "relaxed_in": "r²SCAN", "starting_structure": "a calculated one from the Open Quantum Materials Database"}, "ground_state": {"method": "r²SCAN", "program": "dft", "energy_above_hull_meV_per_atom": 44, "magnetic_order": "none"}, "notes_on_the_results": {"notes": ["Every transition is moved up by 0.40 eV, which makes the least direct gap 0.84 eV, as in HSE06. The band gap in HSE06 is 0.56 eV, and without phonons nothing is absorbed between the two.", "The transition across r²SCAN's least direct gap, at a point near k = (0.83, 0, 0), is allowed: its Kane energy 2|p|²/m is 1.96 eV, as a mean over polarisations.", "Some polarisation reaches 1 per μm at 0.84 eV, and at 1.49 eV all of them do, a spread of 0.66 eV. The first polarisation lies along b and the last at 11° from c, 90° apart.", "Up to 8 eV, the mean ε₂, smoothed by 0.1 eV, has peaks of 4.6 at 1.0 eV, 9.8 at 3.0 eV, 8.7 at 4.3 eV and 7.3 at 5.9 eV.", "Light of 589 nm lies above the direct gap, so the index there is the real part of a complex one, which we haven't tested and which can change fast with the wavelength. The mean index doesn't rise from 656 nm to 486, where it is 3.38 and 3.30, so it has no Abbe number.", "Sunlight (AM1.5G) offers 64.6 mA/cm² above the band gap of 0.56 eV, of which a film 500 nm thick on a mirror, with no reflection at its front, absorbs 52.4 by direct transitions. With only the radiative loss of a perfect absorber with that gap, a film's efficiency would be 13.8%.", "Spin–orbit coupling, which is left out, narrows the least direct gap by 0.07 eV, and may move the onsets by as much."]}, "run_times": {"this_property": ["HSE06 single point with band energies, 3 runs (12 atoms, 80 k-points): from 45 s (bands at 8 k-points) to 47 s (bands at 4 k-points) on 16 vCPUs (AMD EPYC), summing to 2.3 min.", "HSE06 single point (12 atoms, 80 k-points): 36 s on 16 vCPUs (AMD EPYC).", "r²SCAN single point with independent-particle optics (12 atoms, 135 k-points, 150 bands, k·p interpolation between the k-points): 2.4 min on 4 vCPUs (AMD EPYC).", "r²SCAN single point with independent-particle optics (12 atoms, 135 k-points, 1 k-point for the optics, 26 empty bands): 58 s on 4 vCPUs (AMD EPYC).", "Together these used 59 vCPU-minutes."]}}